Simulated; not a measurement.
{"property": "adsorption energy", "adsorbate": "SiHCl3", "adsorbate_name": "trichlorosilane", "adsorbate_formula": "HCl3Si", "surface": "Ir(111), with a quarter layer of O in fcc hollows (2×2)", "series": ["Adsorption of the chlorosilanes on Ir(111), with a quarter layer of O in fcc hollows (2×2), changing the number of Cl", "Adsorption of SiHCl3 on metals with adsorbed O, changing the metal, with its usual cover of O"], "definition": "The energy of the slab with one adsorbate, less those of the relaxed clean slab and the free adsorbate, so that a negative one means binding. It has no zero-point, thermal or spin–orbit term.", "method": "Plane-wave PAW DFT, with a dipole correction and Gaussian smearing of 0.2 eV, extrapolated to none. r²SCAN+rVV10 relaxed the slabs at a cutoff of 570 eV with a shifted 2×2 mesh, and their energies are single points with a shifted 3×3 mesh. rev-vdW-DF2 and vdW-DF2 each relaxed the lowest structure and its references again, with no search of its own (so a looser form may be lower in it) and with the slab scaled to its own lattice, at 510 eV (570 for vdW-DF2). The free adsorbate is in a box, at Γ with 0.01 eV of smearing. The DFT code's cutoffs are the middle of a smooth edge, and its single points have its search for lower electronic states. The slab's runs have no spin.", "slab": "The slab was cut from the bulk crystal, with 4 atomic layers. The lowest 2 are held at the bulk's places. Its cell has 64 Ir and 4 O, and one adsorbate on one side, which is 0.98 per nm².", "search": "The learned potential PET-MAD with D3 and another learned potential proposed poses from 208 starts and 48 further moves. DFT took a few steps in 11 trials, and went on to relax 3. The search was for the whole molecule, and didn't look for its reactions, whose products may lie much lower. Starts were put in contact, so a barrier may lie between the gas and a structure here.", "known_errors": "This sort of face wasn't checked against measurements. On others r²SCAN+rVV10 mostly bound small adsorbates too strongly, with mean errors of 23% for atoms, radicals and CO on bare metals, 31% for other molecules there and 41% on bare conducting compounds. Against the RPA on its own structures, on Cu, Ru, Mo and TiN, r²SCAN+rVV10 bound molecules more strongly by 0.42 eV on average (44%, in 38 cases), and atoms and radicals by 0.45 eV (12%, in 17). rev-vdW-DF2 did so by 21% and 13%. In 70 random cases, two searches that were at least as thorough as this one differed by over 0.05 eV in five (by up to 1.2 eV, or about 50%), and in a sixth only one of them found a minimum with the molecule whole. So a lower structure is missed in a few per cent or more. In 25 cases, 1.3 to 2 times the area moved the energy by 0.02 eV on average (1%), and 0.19 at most. On ten metallic faces two more held layers moved CO's and O's energies by 0.06 eV on average (2%), and by 0.13 at most. ", "doubts": ["Some of these results are doubtful; see the notes after them."], "adsorption_energy_eV": {"r²SCAN+rVV10": -1.23, "rev-vdW-DF2": -1.13, "vdW-DF2": null}, "why_null": {"vdW-DF2": "It didn't keep this form in that functional. It is split into ClHSi (bonded to the surface's Ir) and 2 × Cl (bonded to the surface's Ir). Within the adsorbate 2 Si–Cl bonds opened."}, "agreement": "The 2 functionals agree on the sign. They span 0.10 eV, or 8% of r²SCAN+rVV10's value.", "lower_product_from_another_start": {"about": "So in r²SCAN+rVV10 the whole adsorbate is at best metastable. The barrier to this wasn't calculated and may be high, and other products may lie lower.", "binding": "It is split into Cl2Si (bonded to the surface's Ir and O), H (bonded to the surface's O) and Cl (bonded to the surface's Ir). Within the adsorbate 1 Si–H and 1 Si–Cl bonds opened. Within the slab 2 Ir–O bonds opened.", "energy_from_the_same_zero_eV": {"r²SCAN+rVV10": -3.18, "rev-vdW-DF2": -2.81, "vdW-DF2": null}, "why_null": {"vdW-DF2": "It didn't keep this form in that functional. It is split into Cl2Si (bonded to the surface's Ir and O), OH (with O from the slab, with no bond to the surface) and Cl (bonded to the surface's Ir). Within the adsorbate 1 Si–H and 1 Si–Cl bonds opened. Within the slab 3 Ir–O bonds opened."}}, "in_r²SCAN+rVV10": {"geometry": {"about": "A bond here is a distance within 0.4 Å of the sum of two covalent radii, or 0.3 Å with H.", "binding": "Its Si is bonded to 1 Ir and 1 O of the surface; 2 of its Cl are each bonded to 1 Ir of the surface.", "bonds_to_the_surface": {"adsorbate Si (which had bonds to 3 Cl and 1 H) to surface Ir (which had 1 O among its neighbours)": {"ang": [2.46], "bond_index_ICOBI": [0.39]}, "adsorbate Cl (which had bonds to 1 Si) to surface Ir": {"ang": [2.4, 2.4], "bond_index_ICOBI": [0.37, 0.37]}, "adsorbate Si (which had bonds to 3 Cl and 1 H) to surface O (which had bonds to 3 Ir)": {"ang": [1.83], "bond_index_ICOBI": [0.51]}}, "height_of_its_lowest_Cl_over_the_outermost_O_ang": 1.13, "its_most_changed_bonds_free_and_adsorbed_ang": {"Si–Cl": [[2.03, 2.4], [2.03, 2.4], [2.03, 2.115]], "Si–H": [[1.466, 1.466]]}, "largest_move_in_the_slab_but_for_H_ang": {"O": 0.15}, "shortest_distance_to_its_periodic_images_ang": 6.05}, "parts_of_the_energy_eV": {"straining_the_slab": 0.39, "straining_the_adsorbate": 3.51, "between_its_periodic_images_without_the_slab": 0.0, "joining_the_two_in_those_shapes": -5.13}, "rVV10's_term_within_the_whole_eV": -0.71, "bader_charges_e": {"net_on_the_adsorbate's_atoms": 0.3, "at_its_closest_bonds_before_and_after": {"surface Ir (which had 1 O among its neighbours)": [0.23, -0.1], "adsorbate Cl (which had bonds to 1 Si)": [-0.77, -0.52], "surface Ir": [-0.06, 0.1], "adsorbate Si (which had bonds to 3 Cl and 1 H)": [2.97, 2.72]}}, "dipole_of_the_free_adsorbate_debye": 0.76, "work_function_clean_and_covered_eV": [5.76, 5.88], "d_band_centre_of_the_clean_site_from_the_fermi_level_eV": {"Ir": -2.51}, "vibrations": {"about": "Harmonic and unscaled. The slab is fixed but for atoms bonded to the adsorbate (unless 6.5 or more times as heavy as their partner), so some modes are partly the slab's. The zero-point change is with all of it fixed. The adsorbed list has only modes with over 12% of their kinetic energy on the adsorbate, so it may lack the Si–O stretching against the surface, in which mostly the slab's lighter atom moves. Modes against the surface are rough, and those under 100 cm⁻¹ aren't listed.", "free_per_cm": [2303, 805, 803, 595, 593, 489, 250, 173, 173], "adsorbed_per_cm": [2274, 882, 804, 486, 445, 383, 280, 274, 230, 188, 183, 159, 150, 148, 142, 126, 124, 107], "change_of_zero_point_energy_on_adsorption_eV": 0.01}, "other_relaxed_structures": [{"binding": "Its H is bonded to 1 Ir of the surface.", "closest_bonds": ["adsorbate H (which had bonds to 1 Si) to surface Ir, 1.77 Å"], "energy_from_the_same_zero_eV": -0.88}], "structure": {"about": "In Å, from the slab's nearest atom, with z along the outward normal.", "cell_ang": [[10.844, 0.0, 0.0], [-5.422, 9.391, 0.0], [0.0, 0.0, 29.0]], "adsorbate": ["Si -1.26 0.73 1.11", "H -0.61 0.35 2.37", "Cl -2.42 -1.37 1.03", "Cl -0.03 2.79 1.03", "Cl -3.00 1.73 1.80"], "nearest_atoms_of_the_slab": ["O 0.00 0.00 0.00", "Ir 0.01 3.10 -1.34", "Ir -2.68 -1.56 -1.34", "Ir -1.44 0.83 -1.34", "Ir -4.05 0.83 -1.35", "Ir -2.74 3.09 -1.35", "Ir 0.04 -1.64 -1.39", "Ir 1.44 0.79 -1.39", "O -2.70 4.71 -0.13", "O -5.43 -0.01 -0.13", "O -2.71 -4.70 -0.12", "Ir -1.29 -3.91 -1.34", "Ir 2.74 3.08 -1.34", "Ir -5.42 -1.64 -1.33", "Ir -1.29 5.51 -1.33", "Ir 1.31 5.50 -1.34"]}}, "as_the_other_functionals_relaxed_it": {"rev-vdW-DF2": {"lattice_longer_by_percent": 0.6, "binding": "Its Si is bonded to 1 Ir of the surface; 2 of its Cl are each bonded to 1 Ir of the surface.", "bond_from_its_Si_to_Ir_ang": 2.36}}, "orbital_levels_from_the_vacuum_eV": {"about": "An empty level within 1.2 eV of the vacuum is left out.", "r²SCAN+rVV10": {"free_adsorbate": {"highest_filled": -8.33}}}, "notes_on_the_results": {"doubts": ["It counts as whole, but has 2 Si–Cl bonds stretched by over 18%, and so has gone part of the way to a reaction."]}, "runs_below": "They are those on the slab with its adsorbate, and any that ran out of memory. The references' had like inputs, and are left out with their warnings. The first steps were stopped after six on purpose, which the DFT code can call a failure.", "run_times": ["relaxations with a learned potential, and not DFT (73 atoms): 15 s on one shared H100.", "search for poses with the learned potential PET-MAD-S 1.6.0 and D3 (73 atoms): 981 s on 16 vCPUs (AMD EPYC).", "r²SCAN+rVV10 first steps from several poses in the DFT code, 4 runs (73 atoms): 262 to 1,113 s each on 8 vCPUs (AMD EPYC, Intel Xeon).", "r²SCAN+rVV10 relaxation, 3 runs (73 atoms): 193 to 673 s each on 8 vCPUs (AMD EPYC, Intel Xeon).", "r²SCAN+rVV10 forces at displaced structures, for vibrations, in the DFT code (73 atoms): 13,154 s on 8 vCPUs (Intel Xeon).", "r²SCAN+rVV10 single point, 3 runs (73 atoms): 900 to 1,044 s each on 8 vCPUs (AMD EPYC, Intel Xeon).", "rev-vdW-DF2 relaxation, 2 runs (73 atoms): 124 to 670 s each on 8 vCPUs (AMD EPYC, Intel Xeon).", "rev-vdW-DF2 single point, 2 runs (73 atoms): 124 to 274 s each on 8 vCPUs (AMD EPYC, Intel Xeon).", "vdW-DF2 relaxation, 2 runs (73 atoms): 298 to 344 s each on 8 vCPUs (AMD EPYC).", "vdW-DF2 single point, 2 runs (73 atoms): 127 to 181 s each on 16 vCPUs (Intel Xeon)."]}